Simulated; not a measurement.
{"title": "Selective deposition: binding and first reactions of acetone on bare Cu(111)", "notation": "A star marks what is bound to the surface.", "series": [{"series": "Selective deposition: acetone on each surface", "what_changes": "the surface"}, {"series": "Selective deposition: each inhibitor on bare Cu(111)", "what_changes": "the inhibitor"}], "method": {"slab": "The slab was cut from the bulk crystal, with 4 atomic layers. The lowest 2 are held at the bulk's places. For this record DFT relaxed all but the 32 held atoms of the slab's 64 (Cu₆₄), in a periodic cell of 10.07 by 10.07 Å at 120° (0.88 nm²) that is 25 Å high.", "dft": "Plane-wave PAW DFT, with a cutoff of 540 eV (around which the plane waves fade out), a 4×4 mesh of k-points shifted from Γ by 0.5 and 0.5 of a step, Gaussian smearing of 0.2 eV and a dipole correction. Each gas is one molecule in a box, at the same cutoff. Structures were converged on r²SCAN+rVV10's own forces, to 0.03 eV/Å unless a doubt says otherwise, by our optimiser, in which a learned potential only chooses the next point. Each energy is then a single point with a search for lower electronic states, magnetic ones included. The values in optB88-vdW, rev-vdW-DF2 and RPBE are such single points on r²SCAN+rVV10's structures, and not those methods' own minima or saddles. RPBE has no dispersion term, so can put a state that dispersion binds, as it does a large adsorbed molecule, far too high.", "search_for_poses": "Poses of the whole molecule were proposed by the learned potential PET-MAD-S 1.6.0 and another learned potential, from 240 starts and by brief heating. DFT relaxed 6 of the lowest. The bound state is the lowest that stayed whole, of those and of the reactions' own starts, and a lower one may exist.", "search_for_reactions": "The sorts of reaction were chosen by rule, from the molecule's groups and the face's sites. Each was searched with the potential PET-MAD (PET-MAD-S 1.6, learned from r²SCAN without spin), with D3(BJ) added, from many docked starts at a few sites of each kind and from the lowest poses, by climbing from half-made bonds and by driving them. DFT followed the likeliest paths of the likeliest sorts, going by their tops and by how firmly their products are held. A product is its own path's, and a lower one may lie at another site. A saddle has a negative curvature in DFT, and was followed down on both sides. No barrier was searched for between the gas, the bound state and a path's own start. A lower path, or another reaction altogether, may exist.", "warnings": "The optimiser's points go through the program's interface for dynamics, which can warn of a trajectory's energy whenever the search jumps to an unrelated structure. A real change of electronic state at a given structure shows against its single point, and is then listed as a doubt.", "states": "All of these are r²SCAN+rVV10's, unless a key names another method. An atom's number is its place in the cell, and a bonded neighbour is any atom within about 1.3 times the sum of the covalent radii, which at a saddle can be a mere contact. Energies count from the surface before the step, with any arriving gas far away. An imaginary wavenumber is from DFT's curvature along a direction that the optimiser's model gave, so its size is a lower limit. Where a molecule has no bound empty level, its LUMO is a state of its box. A d band's centre is taken from 10 eV below the Fermi level to 5 eV above. The dipole is the whole cell's, and is positive where its positive end is on top. Lists of vibrations hold the other atoms still, and so can give a smaller imaginary one. Positions are those of the molecule and the atoms that hold it, with the vacuum along +z."}, "known_errors": ["This method's transition states missed our check against measurements: r²SCAN+rVV10 put 18 of 19, mostly of small molecules on silicon and metals, lower against the gas than experiments do, and was off by 0.38 eV on average (76% of their mean size, or 3.7 decades in a rate at 250 °C), and rev-vdW-DF2 by 0.30 eV (59%). A second check judged r²SCAN+rVV10's mean errors by pass marks that we fixed beforehand. Its measurements are mostly of small molecules, and its desorptions mostly of weakly bound ones, near 200 K. The 55 free-energy barriers to desorption from metals were 22% off, mostly too high, which passes, but is no better than guessing one value for all (rev-vdW-DF2 was 30% off, mostly too low, and misses). Without Au and Ag r²SCAN+rVV10's error is 32%, which would miss. The 31 on bare oxides and graphite were 18% off, which passes (rev-vdW-DF2 was 29% off, and misses). The 20 prefactors of desorption were 1.5 decades off, mostly too high, which only just passes, but is no better than guessing one value for all. The 16 free-energy barriers to a first reaction on metals were 26% off, mostly too low, which misses (rev-vdW-DF2 was 26% off, mostly too low, and misses). The 14 free-energy barriers to a layer's decomposition on metals were 51% off, mostly too high, which misses, and is no better than guessing one value for all (rev-vdW-DF2 was 50% off, and misses). The worst was four times too high, in a perfect layer that left its fragments no free site, and 3 more layers gave no value. The 10 chances that a precursor reacts at a collision were 4.2 decades off, too high in 8, which misses, and is no better than guessing one value for all (rev-vdW-DF2 was 4.0 decades off, too high in 8, and misses). About half of those references are our estimates from the dose that saturates a face, whereas the calculation is for its best site. The 12 chances that H₂ or CH₄ reacts at a collision with a metal were 1.6 decades off, too high in 12, which passes (rev-vdW-DF2 was 1.0 decades off, too high in 10, and passes). The 43 full layers' densities were 27% off, which misses. On metals the outcome was right for 42 of 43 molecules that react on heating, and 18 of 27 that leave whole, which misses. Another 5 of its slowest cases hadn't ended. No rate was checked for a precursor of Mo, Ru or Hf, on a native oxide, or for any precursor on a layer.", "In r²SCAN+rVV10, 39 bound states moved by 0.02 eV on average (1% of the binding), and by 0.2 eV at most. The tops of 34 fastest reactions moved by 0.11 eV (11% of the barrier): four were lower by 0.1 to 0.5 eV, and three were higher, the worst by 0.8 and 1.2 eV. Once a slower reaction's top fell by 0.5 eV, which made it the fastest. Both searches share their potentials and their rules for sites, so they can miss the same path.", "Outside the rates, energies are electronic ones, extrapolated to no smearing, with no zero-point, thermal or entropy terms and no spin–orbit coupling. They hold for this slab and coverage, and the slab's size wasn't varied for this case.", "The face is one ideal slab, without steps, defects or impurities other than any that its description names, and it carries one such molecule in each cell.", "These are calculated steps on ideal slabs, and no forecast of whether or where a film grows, even where the methods agree. A rule that we built on such steps called 22 of 50 published cases of selective deposition rightly (44%), where always saying “no selectivity” gets 25."], "binding": {"value": {"quantity": "adsorption energy, which is negative where it binds. With its sign turned it's the barrier to desorption, if none lies in the way of adsorption", "eV": {"r²SCAN+rVV10": -0.62, "optB88-vdW": -0.5, "rev-vdW-DF2": -0.42, "RPBE": 0.32}, "agreement": "The slab's 3 methods with dispersion agree on the sign, and span 0.20 eV, or 32% of r²SCAN+rVV10's value. RPBE, without dispersion, has the opposite sign to r²SCAN+rVV10."}, "relaxed_poses_above_the_lowest_in_r²SCAN+rVV10_eV": "0.00, 0.00, 0.00, 0.01, 0.01, 0.02. These are the relaxations' own energies, before any search for a lower magnetic state.", "held_by": "1 bond between its O and the face's Cu", "shortest_distances_Å": {"its O to the face's Cu": 2.12}, "states": {"the surface alone": {"bonded_neighbours_Å": {"Cu59": "9 Cu at 2.50 to 2.52", "Cu63": "9 Cu at 2.50 to 2.52"}, "bader_charges_e": {"Cu59": -0.03, "Cu63": -0.03}, "work_function_eV": 4.93, "d_band_centres_from_the_fermi_level_eV": {"Cu59": -2.64, "Cu63": -2.64}, "dipole_e_Å": 0.0}, "the free molecule": {"bonded_neighbours_Å": {"O68": "C66 1.21"}, "bader_charges_e": {"O68": -1.19}, "homo_lumo_gap_eV": {"r²SCAN+rVV10": 4.62}}, "the bound molecule": {"bonded_neighbours_Å": {"Cu59": "9 Cu at 2.48 to 2.56", "Cu63": "O68 2.12, 9 Cu at 2.52 to 2.56", "O68": "C66 1.23, Cu63 2.12"}, "bader_charges_e": {"Cu59": 0.01, "Cu63": 0.17, "O68": -1.22, "sum over the atoms from the gas": -0.02}, "work_function_eV": 3.57, "dipole_e_Å": 0.67}}, "vibrations": {"method": "r²SCAN+rVV10, harmonic, with imaginary wavenumbers written as negative", "moving_atoms": "C3H6O", "zero_point_energy_less_the_reactants_eV": 0.01, "wavenumbers_per_cm": [3145, 3134, 3082, 3070, 2999, 2945, 1662, 1472, 1449, 1441, 1428, 1368, 1359, 1250, 1089, 1078, 929, 841, 815, 536, 473, 400, 145, 126, 94, 74, 48, 39, 15, 9]}, "positions_Å": "Cu59 -2.55 18.90 12.13; Cu63 0.01 18.90 12.24; C65 -1.73 17.67 15.96; C66 -0.51 18.02 15.17; C67 0.75 17.25 15.42; O68 -0.58 18.86 14.28; H69 -2.04 16.66 15.65; H70 -1.52 17.62 17.03; H71 -2.54 18.36 15.74; H72 0.85 16.95 16.46; H73 1.62 17.81 15.07; H74 0.68 16.33 14.81"}, "reactions": [{"sort": "scission of one of its C–H bonds", "equation": "acetone → C₃H₅O* + H*, by C–H scission", "reacting_bonds": {"where_the_path's_search_began": "at a C bonded to one C and three H, with the molecule's H brought to a Cu atom bonded to nine Cu, and its C to a Cu atom bonded to nine Cu", "bonds_to_break": ["C65–H69"], "pairs_that_the_search_drew_together": ["H69–Cu60", "C65–Cu59"]}, "outcome": "One saddle was found on the path. The product has a lower form, which a learned potential found and DFT relaxed, and the way to it wasn't calculated. The reaction energy is that form's.", "values": [{"quantity": "barrier, from the bound molecule to the highest saddle", "eV": {"r²SCAN+rVV10": 0.9, "optB88-vdW": 1.07, "rev-vdW-DF2": 1.0, "RPBE": 1.38}, "agreement": "The slab's 3 methods with dispersion span 0.17 eV, or 19% of r²SCAN+rVV10's value."}, {"quantity": "energy of the highest saddle, from the reactants apart", "eV": {"r²SCAN+rVV10": 0.29, "optB88-vdW": 0.57, "rev-vdW-DF2": 0.59, "RPBE": 1.7}, "agreement": "The slab's 3 methods with dispersion agree on the sign, and span 0.30 eV, or 103% of r²SCAN+rVV10's value. RPBE, without dispersion, has the same sign as r²SCAN+rVV10."}, {"quantity": "reaction energy with all the products on the surface, from the reactants apart", "eV": {"r²SCAN+rVV10": -0.61, "optB88-vdW": -0.06, "rev-vdW-DF2": -0.08, "RPBE": 1.18}, "agreement": "The slab's 3 methods with dispersion agree on the sign, and span 0.55 eV, or 90% of r²SCAN+rVV10's value. RPBE, without dispersion, has the opposite sign to r²SCAN+rVV10."}], "states": [{"state": "the path's start", "is": "a minimum", "energy_eV": -0.62, "lengths_Å": {"C65–H69": 1.1, "H69–Cu60": 3.34, "C65–Cu59": 3.39}, "bonded_neighbours_Å": {"Cu59": "9 Cu at 2.48 to 2.54", "Cu60": "9 Cu at 2.47 to 2.55", "C65": "H71 1.09, H70 1.09, H69 1.10, C66 1.49", "H69": "C65 1.10"}, "bader_charges_e": {"Cu59": -0.03, "Cu60": -0.05, "C65": -0.02, "H69": 0.06, "sum over the atoms from the gas": -0.03}, "work_function_eV": 3.58, "dipole_e_Å": 0.66, "other_bonds_since_the_reactants": "Cu55–O68 formed"}, {"state": "the saddle", "is": "a saddle", "energy_eV": 0.29, "lengths_Å": {"C65–H69": 1.69, "H69–Cu60": 1.83, "C65–Cu59": 2.96}, "imaginary_wavenumber_per_cm": 969, "bonded_neighbours_Å": {"Cu59": "H69 1.84, 9 Cu at 2.50 to 2.55", "Cu60": "H69 1.83, 9 Cu at 2.43 to 2.65", "C65": "H70 1.08, H71 1.09, C66 1.39", "H69": "Cu60 1.83, Cu59 1.84"}, "bader_charges_e": {"Cu59": 0.06, "Cu60": 0.08, "C65": -0.1, "H69": -0.11, "sum over the atoms from the gas": -0.53}, "work_function_eV": 4.17, "dipole_e_Å": 0.38, "other_bonds_since_the_reactants": "Cu55–O68 and Cu56–O68 formed"}, {"state": "the path's end", "is": "a minimum", "energy_eV": -0.32, "lengths_Å": {"C65–H69": 3.68, "H69–Cu60": 1.78, "C65–Cu59": 4.17}, "bonded_neighbours_Å": {"Cu59": "H69 1.73, 9 Cu at 2.49 to 2.57", "Cu60": "H69 1.78, O68 2.09, 9 Cu at 2.47 to 2.67", "C65": "H70 1.08, H71 1.08, C66 1.33", "H69": "Cu64 1.67, Cu59 1.73, Cu60 1.78"}, "bader_charges_e": {"Cu59": 0.09, "Cu60": 0.27, "C65": -0.02, "H69": -0.3, "sum over the atoms from the gas": -0.92}, "work_function_eV": 4.55, "dipole_e_Å": 0.19, "other_bonds_since_the_reactants": "Cu55–O68, Cu56–O68, Cu59–H69, Cu60–O68 and Cu64–H69 formed"}, {"state": "the settled product", "bonded_neighbours_Å": {"Cu59": "H69 1.73, 9 Cu at 2.46 to 2.55", "Cu60": "H69 1.73, 9 Cu at 2.47 to 2.57", "C65": "H70 1.08, H71 1.10, C66 1.41, Cu51 2.19", "H69": "Cu60 1.73, Cu64 1.73, Cu59 1.73"}, "bader_charges_e": {"Cu59": 0.08, "Cu60": 0.11, "C65": -0.22, "H69": -0.3}, "work_function_eV": 4.13, "dipole_e_Å": 0.4}], "vibrations_at_its_top": {"method": "r²SCAN+rVV10, harmonic, with imaginary wavenumbers written as negative", "moving_atoms": "C3H6O", "zero_point_energy_less_the_reactants_eV": -0.18, "wavenumbers_per_cm": [3207, 3135, 3088, 3067, 2909, 1507, 1461, 1438, 1373, 1359, 1328, 1046, 1020, 1009, 972, 901, 856, 731, 627, 541, 510, 434, 219, 188, 152, 124, 89, 61, 55, -970]}, "positions_Å": {"the saddle": "Cu55 5.01 1.41 12.19; Cu56 3.75 3.65 12.22; Cu59 7.56 1.47 12.15; Cu60 6.36 3.69 12.06; C65 6.68 2.37 14.84; C66 5.44 2.98 14.71; C67 5.11 4.27 15.38; O68 4.56 2.53 13.86; H69 7.34 2.85 13.36; H70 7.39 2.75 15.56; H71 6.77 1.33 14.57; H72 5.83 4.53 16.16; H73 4.10 4.22 15.80; H74 5.09 5.07 14.63", "the settled product": "Cu51 2.41 1.38 12.20; Cu55 5.08 1.46 12.17; Cu56 3.77 3.66 12.18; Cu59 7.57 1.46 12.17; Cu60 6.34 3.68 12.14; Cu64 8.81 3.65 12.18; C65 2.93 0.49 14.14; C66 3.20 1.86 14.32; C67 2.31 2.72 15.16; O68 4.29 2.41 13.85; H69 7.55 2.91 13.12; H70 2.08 0.07 14.66; H71 3.82 -0.16 14.11; H72 2.26 3.74 14.76; H73 2.75 2.78 16.17; H74 1.30 2.31 15.24"}}], "rates": {"about": "Rates are by transition-state theory, from each named method's energies on r²SCAN+rVV10's structures, with a value for each temperature. The spread is the range of the methods' logarithms. rev-vdW-DF2 and optB88-vdW are close kin, so their agreement shows little. Gases are ideal, with their translation, rigid rotation, symmetry number and spin. Calculated vibrations are r²SCAN+rVV10's harmonic ones, of the whole molecule and of the surface's light atoms that it engages. A small imaginary one counts as real, and any under 50 cm⁻¹ is raised to that. Every site is taken to cover 0.2 nm², to match the calculated one, to ignore its neighbours and to trap each molecule that strikes it while it's empty. Desorption follows from that by detailed balance. “At once” marks a constant over kT/h, about 10¹³ s⁻¹, where this theory fails and no spread is given. A reaction's rate is how fast an unreacted site is converted for good, if that were its only reaction. A product can fall back until its by-product leaves, or until a further step uses it up, which is assumed to take a second. Only the time that a site spends unreacted is counted, so a rate can exceed that step's. An H atom that splits off an arriving molecule on a metal is assumed not to return. The rate includes the wait for a molecule, so it can't exceed the collisions, and methods that all reach that limit may still differ on the barrier. Tunnelling, other conformers and a weakly bound molecule's free gliding are left out, so the spread isn't the whole error. These are single steps on an ideal face, and not rates of growth.", "celsius": [150, 250, 350, 450], "gas_pressure_Pa": 10, "log10_collisions_with_a_site_per_second": [4.5, 4.5, 4.4, 4.4], "the_whole_molecule": {"vibrations": "calculated", "entropy_of_adsorption_J_per_mol_K_at_250_C_and_1_bar": -142, "desorption": {"log10_prefactor_per_second_at_250_C": 15.7, "arrhenius_activation_energy_eV_at_250_C": {"r²SCAN+rVV10": 0.52, "rev-vdW-DF2": 0.32, "optB88-vdW": 0.4}, "log10_rate_constant_per_second": {"r²SCAN+rVV10": [9.4, 10.6, 11.4, 12.0], "rev-vdW-DF2": [11.8, 12.6, 13.1, "at once"], "optB88-vdW": [10.9, 11.8, 12.4, 12.8], "spread": [2.4, 2.0, 1.7, null]}}, "log10_share_of_sites_taken_if_it_did_not_react": {"r²SCAN+rVV10": [-4.9, -6.1, -7.0, -7.6], "rev-vdW-DF2": [-7.3, -8.1, -8.6, -9.0], "optB88-vdW": [-6.4, -7.3, -8.0, -8.4], "spread": [2.4, 2.0, 1.6, 1.4]}}, "reactions": [{"equation": "acetone → C₃H₅O* + H*, by C–H scission", "note": "By r²SCAN+rVV10 at 150 °C its H could return within a second, so its rate holds only if that H is carried off.", "vibrations": "calculated", "over_its_transition_state_from_the_bound_molecule": {"log10_prefactor_per_second_at_250_C": 11.4, "arrhenius_activation_energy_eV_at_250_C": {"r²SCAN+rVV10": 0.72, "rev-vdW-DF2": 0.82, "optB88-vdW": 0.88}, "log10_rate_constant_per_second": {"r²SCAN+rVV10": [2.8, 4.5, 5.6, 6.4], "rev-vdW-DF2": [1.7, 3.5, 4.8, 5.7], "optB88-vdW": [0.9, 2.9, 4.3, 5.3], "spread": [1.9, 1.6, 1.3, 1.1]}}, "log10_reverse_rate_constant_per_second": {"r²SCAN+rVV10": [3.5, 5.5, 6.9, 7.9], "rev-vdW-DF2": [6.3, 7.7, 8.7, 9.5], "optB88-vdW": [6.8, 8.1, 9.1, 9.8], "spread": [3.3, 2.6, 2.2, 1.9]}, "log10_chance_that_a_colliding_molecule_reacts_before_it_leaves": {"r²SCAN+rVV10": [-6.6, -6.2, -5.8, -5.6], "rev-vdW-DF2": [-10.2, -9.1, -8.3, -7.7], "optB88-vdW": [-10.0, -8.9, -8.2, -7.6], "spread": [3.6, 2.9, 2.5, 2.1]}, "log10_rate_per_site_per_second": {"r²SCAN+rVV10": [-2.1, -1.7, -1.4, -1.2], "rev-vdW-DF2": [-5.6, -4.6, -3.8, -3.2], "optB88-vdW": [-5.5, -4.4, -3.7, -3.1], "spread": [3.5, 2.9, 2.4, 2.0]}}]}, "run_times": ["placing of the adsorbate's starts, by geometry alone: 2 s on 4 vCPUs (Intel Xeon).", "relaxations with a learned potential, and not DFT, 2 runs (74 atoms): 1 to 21 s each on one shared H100.", "anneals by molecular dynamics, and relaxations with a learned potential, and not DFT, 2 runs (74 atoms): 40 to 64 s each on one shared H100.", "search for poses with the learned potential PET-MAD-S 1.6.0 and D3 (74 atoms): 1,458 s on 16 vCPUs (AMD EPYC).", "r²SCAN+rVV10 relaxation, with the learned potential PET-MAD choosing the steps, 8 runs (64 to 74 atoms): 77 to 1,077 s each on 16 vCPUs (AMD EPYC, Intel Xeon).", "r²SCAN+rVV10 single point, with a search for lower electronic states, 6 runs (64 to 74 atoms): 531 to 1,757 s each on 16 vCPUs (AMD EPYC, Intel Xeon).", "r²SCAN+rVV10 relaxation of a molecule in the DFT code, with the learned potential PET-MAD choosing the steps (10 atoms): 32 s on 8 vCPUs (AMD EPYC).", "r²SCAN+rVV10 single point of a molecule in the DFT code, with a search for lower electronic states (10 atoms): 22 s on 8 vCPUs (AMD EPYC).", "search for the step's paths with the learned potential PET-MAD and D3(BJ) (74 atoms): 4,024 s on 16 vCPUs (AMD EPYC).", "r²SCAN+rVV10 search for saddles and their ends in the DFT code, with the learned potential PET-MAD choosing the steps (74 atoms): 4,664 s on 32 vCPUs (Intel Xeon).", "rev-vdW-DF2 single point, with a search for lower electronic states, 3 runs (64 to 74 atoms): 202 to 568 s each on 16 vCPUs (AMD EPYC, Intel Xeon).", "optB88-vdW single point, with a search for lower electronic states, 3 runs (64 to 74 atoms): 211 to 609 s each on 16 vCPUs (AMD EPYC, Intel Xeon).", "RPBE single point, with a search for lower electronic states, 3 runs (64 to 74 atoms): 207 to 900 s each on 16 vCPUs (AMD EPYC, Intel Xeon).", "rev-vdW-DF2 single point of a molecule in the DFT code, with a search for lower electronic states (10 atoms): 21 s on 8 vCPUs (AMD EPYC).", "optB88-vdW single point of a molecule in the DFT code, with a search for lower electronic states (10 atoms): 19 s on 8 vCPUs (AMD EPYC).", "RPBE single point of a molecule in the DFT code, with a search for lower electronic states (10 atoms): 9 s on 8 vCPUs (AMD EPYC).", "rev-vdW-DF2 single points on 3 structures in the DFT code, with a search for lower electronic states (74 atoms): 1,869 s on 16 vCPUs (AMD EPYC).", "optB88-vdW single points on 3 structures in the DFT code, with a search for lower electronic states (74 atoms): 4,016 s on 16 vCPUs (Intel Xeon).", "RPBE single points on 3 structures in the DFT code, with a search for lower electronic states (74 atoms): 1,248 s on 16 vCPUs (AMD EPYC).", "r²SCAN+rVV10 force constants by finite differences in the DFT code, 3 runs (74 atoms): 2,549 to 8,733 s each on 16 vCPUs (AMD EPYC, Intel Xeon).", "r²SCAN+rVV10 force constants by finite differences in the DFT code (10 atoms): 197 s on 8 vCPUs (AMD EPYC)."]}